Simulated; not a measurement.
{"formula": "Pt2NiIn", "space_group": "P4/mmm", "property": "relaxed structure and formation energy", "method": {"name": "r²SCAN", "program": "our DFT code", "known_error": "On magnetic metals in our tests, it missed measured formation enthalpies by 0.08 eV per atom and volumes by 2% on average. Its competing phases and elements may have used any of our builds. Put on one zero, their energies agreed within 0.13 meV per atom in nine of ten, but about one magnetic run in fifty ended in another state."}, "notes": ["A learned potential took the relaxation's first steps, and DFT finished it. No distortion of lower symmetry was looked for, except any that an order of spins or orbitals brings, so the crystal may be unstable against one.", "The values with spin–orbit coupling rest on a further run, with no atom moved and the spins started along c. All the others leave it out. In our tests on six compounds, our DFT code and VASP differed by 0.01 eV per atom on average in the coupling's effect on the formation energy.", "The hull is built from a list of measured and predicted phases of these elements, in the same method. Most of those were relaxed by a learned potential and then loosely by DFT, which in a few left the potential's cell as it was.", "In our tests the cohesive energies of 22 transition metals missed by 0.4 eV per atom on average, and a compound carries its elements' errors in proportion.", "The states at the Fermi level are averaged over about 0.1 eV.", "The formation energy is relative to fcc Pt, ferromagnetic fcc Ni and tetragonal In.", "Our list of phases has no other structure of this formula, so none was compared.", "r²SCAN can give a metal moments that are too large, or that the real one lacks, and can choose the wrong order."], "structure": {"cell": {"a": 3.974, "c": 3.842}, "sites": [["Pt", "2e", 0, 0.5, 0.5], ["Ni", "1a", 0, 0, 0], ["In", "1c", 0.5, 0.5, 0]], "relaxed_in": "r²SCAN", "before_relaxation": {"source": "a calculated one from the Open Quantum Materials Database", "space_group": "P4/mmm", "cell": {"a": 3.988, "c": 3.913}, "sites": [["Pt", "2e", 0, 0.5, 0.5], ["Ni", "1a", 0, 0, 0], ["In", "1c", 0.5, 0.5, 0]]}}, "values": {"formation_energy_eV_per_atom": -0.363, "energy_above_hull_meV_per_atom": 40, "cohesive_energy_eV_per_atom": 4.97, "band_gap_eV": 0.0, "states_at_fermi_level_per_eV_per_atom": 0.52, "unenhanced_sommerfeld_coefficient_mJ_per_K2_per_mol_of_atoms": 1.22, "density_g_per_cm3": 15.43, "volume_Å3_per_atom": 15.17, "magnetic_order": "ferromagnetic", "kind_of_order_is_decided_in_this_method": true, "net_moment_μB_per_formula_unit": 0.82, "formation_energy_with_spin_orbit_eV_per_atom": -0.339, "band_gap_with_spin_orbit_eV": 0.0, "states_at_fermi_level_with_spin_orbit_per_eV_per_atom": 0.56, "dimensions_of_bonding": 3, "is_polar": false, "nearest_neighbours_Å": {"Pt–In": 2.76, "Pt–Ni": 2.76}, "neighbours": {"Pt": "4 Ni at 2.76 Å, 4 In at 2.76 Å and 4 Pt at 2.81 Å [cuboctahedron]", "Ni": "8 Pt at 2.76 Å and 4 In at 2.81 Å [cuboctahedron]", "In": "8 Pt at 2.76 Å and 4 Ni at 2.81 Å [cuboctahedron]"}, "shortest_distances_of_other_pairs_Å": {"Ni–Ni": 3.84, "In–In": 3.84}, "lowest_mixture_of_other_formulas": [{"formula": "Pt3In2", "space_group": "P6_3/mmc", "share_of_atoms": 0.625, "formation_energy_eV_per_atom": -0.583, "structure_is_from": "the Materials Project"}, {"formula": "Ni3Pt", "space_group": "Pm-3m", "share_of_atoms": 0.25, "formation_energy_eV_per_atom": -0.09, "structure_is_from": "the Materials Project"}, {"formula": "NiPt", "space_group": "P4/mmm", "share_of_atoms": 0.125, "formation_energy_eV_per_atom": -0.132, "structure_is_from": "the Materials Project"}], "energy_above_that_mixture_meV_per_atom": 40}, "notes_on_the_results": {"notes": ["The relaxed crystal is itself among the listed phases, one from OQMD."]}, "run_times": {"relaxation_and_ground_state": ["The learned potential PET-OMat, first guess at the structure, which DFT may not use (4 atoms): 9 s on 4 vCPUs (Intel Xeon).", "Our DFT code, r²SCAN single point, 14 runs: from 5 s (4 atoms, 128 k-points, spin-polarised) to 37 s (16 atoms, 196 k-points, spin-polarised, light settings) on 4 vCPUs (AMD EPYC), summing to 3.0 min.", "Our DFT code, r²SCAN single point (16 atoms, 864 k-points, spin-polarised): 43 s on 16 vCPUs (AMD EPYC).", "Our DFT code, r²SCAN relaxation (4 atoms, 588 k-points, spin-polarised, 4 steps): 18 s on 4 vCPUs (AMD EPYC).", "Our DFT code, r²SCAN relaxation, 2 runs (4 atoms, spin-polarised, 4 steps): 13 s (3,528 k-points) and 19 s (3,456 k-points) on 16 vCPUs (AMD EPYC).", "Our DFT code, r²SCAN single point with band energies (4 atoms, 3,456 k-points, bands at 326 k-points, spin-polarised): 17 s on 16 vCPUs (AMD EPYC).", "Our DFT code, r²SCAN single point with density of states (4 atoms, 2,304 k-points, spin-polarised): 33 s on 4 vCPUs (AMD EPYC).", "Our DFT code, r²SCAN+SOC single point with density of states (4 atoms, 2,304 k-points): 27 s on 16 vCPUs (AMD EPYC).", "Together these used 48 vCPU-minutes."]}}